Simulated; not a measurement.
{"material": "amorphous SiO₂/largely crystalline HfO₂ with an oxide layer of Bi", "family": "dipole layers between amorphous silica and largely crystalline hafnia", "design": {"dopant": "Bi", "codopant": null, "share": 50}, "added_cations_1e14_per_cm2": {"Bi": 7.26}, "method": "Learned potentials made this structure. NEP89 quenched the two films, and PET-MAD relaxed them, and then, with every mass set to 25 u, melted the middle of the stack at 5000 K, held it at 3200 K for 4.5 ps, cooled it to 1400 K in 9 ps and then to 100 K, and relaxed it. r²SCAN at 500 eV (PAW, Γ point, dipole correction) then relaxed it for up to 12 steps, towards 0.12 eV/Å. Atoms tagged 0 stayed where the potentials put them, and those tagged 2 moved as one body. The undoped stacks' and crystalline oxides' values were calculated beforehand in the DFT code, with the same PAW files. A threshold shift is the vacuum step of a blank, which is the same stack with a layer of HfO₂, less this stack's.", "check_against_measurements": "This method missed its check: for six elements, differences between mean shifts were 0.32 V off, where 0.25 was allowed and predicting no change gives 0.44. That supports a large change's direction, and not its size. The other quantities are unchecked. No measured shift was compared for Bi.", "limits": "There is no silicon channel, gate metal or fixed charge, and the layer was put at the interface by hand. The potentials have no explicit long-range electrostatics. PET-MAD's energies favour large dipoles more than r²SCAN's do, so it probably exaggerates differences between layers. The slab's free faces can set its gap. The melt's height is fixed by an assumed volume for each oxide, which the added thickness mostly repeats.", "note": "This is one small glass. Its step scatters from glass to glass by 0.6 to 1.2 V, depending on the layer, so only the mean of many is a prediction. A state's shares are as the DFT code divides it among the atoms, and another division would give other shares.", "zero_of_the_shifts": "The blank only adds HfO₂ to HfO₂, which should shift nothing, yet its vacuum step lies 0.26 ± 0.05 V from that of the stack with no layer, for an unknown cause. So the zero of these shifts is unsure by about that much, and those from the blank were mostly more negative than the measured ones.", "threshold_shift_of_all_cells_V": {"mean": -0.673, "standard_error": 0.064, "cells": 128, "mean_from_the_stack_with_no_layer": -0.408}, "r2SCAN": {"vacuum_step_hafnia_less_silica_eV": -0.651, "slab_gap_eV": 2.607, "highest_filled_state_shares": {"O": 0.79, "Si": 0.0, "Hf": 0.04, "Bi": 0.17}, "lowest_empty_state_shares": {"O": 0.42, "Si": 0.03, "Hf": 0.0, "Bi": 0.54}, "threshold_shift_V": -0.626, "largest_force_left_eV_per_angstrom": 0.641, "dopants": {"Bi": {"effective_coordination_number": 3.7, "oxygen_bond_angstrom": 2.183, "share_of_its_oxygens_on_Si": 0.35, "share_of_its_oxygens_on_Hf": 0.65}}, "Si_O_Si_bridges": 42, "oxygens_on_one_Si": 12, "O_O_bonds": 0}, "structure_from_the_learned_potentials": {"cell_angstrom": [10.5, 10.5, 30.0], "elements": "O O O O O O Si O Si Si Si O O O O O Si Si Si O O O O O O Si Si Si O O O Si O O O O Si O O O O Si O O O O Si Si O O Si Si O O Si O O O O O Si Si Si Si O O O Si O O O Si O O Hf O O Hf Hf Hf O O O Hf O O O O Hf O O O Hf O O Hf O O O O Hf O Hf O O Hf O O O O O O Hf Hf Hf O Hf Hf O O O Hf Hf O Hf O O O Hf O Hf O O O O O O O O Hf Hf O O Hf Bi O Bi O O O O O Bi Bi Bi Bi O Bi O O O O O Bi", "tags": "01000110010010111010110110011101111010000110111101110000110000011010101022221112112112212212212122211122122221112211111112221112121121212122221111111111111111111111", "positions_angstrom": [[2.609, 7.785, 8.388], [5.45, 2.52, 12.243], [5.663, 5.964, 8.605], [4.306, 8.141, 6.44], [8.296, 1.01, 6.276], [7.981, 8.629, 11.857], [7.959, 10.185, 11.53], [8.242, 5.737, 7.6], [5.286, 4.387, 8.539], [10.045, 3.857, 13.903], [10.488, 8.053, 6.554], [6.395, 3.799, 7.529], [2.943, 2.637, 11.441], [2.153, 3.563, 5.82], [5.212, 3.717, 10.018], [1.153, 9.802, 9.634], [2.01, 3.916, 11.828], [8.825, 5.439, 6.113], [1.275, 8.235, 9.186], [3.838, 4.085, 7.877], [4.076, 4.785, 17.016], [3.16, 4.953, 12.274], [0.274, 1.742, 6.11], [4.519, 1.196, 10.067], [8.989, 4.706, 19.0], [6.728, 1.001, 6.606], [0.624, 3.317, 6.354], [3.12, 6.187, 13.326], [7.796, 6.903, 9.871], [9.324, 0.26, 10.797], [6.477, 1.127, 8.234], [5.644, 0.306, 9.348], [10.015, 0.19, 14.367], [6.731, 10.387, 10.467], [8.857, 3.157, 12.991], [6.797, 8.0, 7.624], [0.303, 3.42, 9.498], [1.538, 8.068, 6.036], [9.853, 0.628, 8.304], [2.889, 5.972, 6.364], [6.051, 10.086, 6.183], [0.539, 7.45, 11.998], [0.748, 1.906, 9.968], [4.785, 4.361, 5.46], [1.731, 6.933, 12.936], [1.218, 4.355, 10.479], [0.34, 9.335, 14.193], [0.048, 0.477, 9.726], [9.567, 6.902, 5.816], [9.239, 3.604, 9.87], [6.09, 6.462, 13.64], [8.092, 7.062, 11.457], [9.976, 4.324, 5.784], [4.895, 9.647, 8.504], [7.15, 6.618, 8.417], [6.222, 2.207, 5.623], [0.235, 8.918, 12.612], [1.192, 7.409, 10.532], [7.487, 4.775, 5.35], [0.604, 3.731, 7.908], [3.409, 4.463, 6.343], [5.507, 8.925, 7.186], [6.265, 3.812, 5.909], [4.483, 2.556, 10.953], [6.912, 7.588, 14.454], [0.049, 7.833, 8.205], [9.623, 6.644, 11.838], [2.859, 7.511, 6.804], [9.754, 5.364, 14.317], [9.984, 9.557, 6.205], [6.99, 6.172, 12.253], [9.77, 0.587, 6.697], [8.933, 3.606, 22.635], [1.94, 8.857, 22.642], [7.184, 10.27, 23.121], [3.684, 1.211, 24.65], [0.177, 4.766, 21.025], [2.05, 3.617, 20.465], [8.894, 3.262, 20.369], [5.435, 2.358, 24.223], [10.322, 6.582, 17.399], [2.283, 2.419, 17.684], [3.689, 8.902, 24.601], [5.769, 4.022, 16.26], [4.023, 3.082, 15.102], [1.937, 6.135, 22.833], [7.186, 6.461, 24.645], [2.624, 7.846, 17.183], [7.185, 5.02, 23.119], [1.936, 3.607, 22.638], [1.864, 9.51, 14.748], [5.438, 3.604, 22.636], [3.685, 10.27, 23.124], [5.527, 4.673, 19.132], [8.935, 8.855, 22.639], [7.201, 5.826, 19.156], [0.187, 6.461, 24.647], [5.434, 0.883, 22.835], [7.186, 1.212, 24.645], [5.469, 10.435, 18.914], [10.495, 6.036, 19.364], [5.646, 2.262, 17.599], [8.934, 2.358, 24.22], [3.687, 3.653, 24.595], [6.016, 5.138, 14.556], [1.938, 7.606, 24.225], [1.936, 0.885, 22.834], [0.185, 1.213, 24.648], [3.687, 6.459, 24.646], [7.05, 2.188, 20.269], [5.973, 7.417, 19.389], [3.687, 4.825, 21.008], [0.186, 10.272, 23.123], [3.686, 5.02, 23.119], [8.981, 9.02, 20.438], [6.639, 2.487, 14.908], [5.439, 3.349, 20.563], [8.522, 1.444, 14.701], [7.268, 4.716, 20.97], [2.208, 10.495, 18.879], [9.912, 2.855, 15.181], [5.436, 7.607, 24.221], [1.936, 2.358, 24.223], [0.185, 8.903, 24.598], [5.321, 9.068, 20.416], [3.748, 10.258, 21.088], [3.921, 0.17, 16.408], [8.935, 0.882, 22.833], [2.037, 9.284, 20.488], [5.434, 8.855, 22.636], [3.917, 1.179, 18.131], [3.526, 7.93, 20.282], [5.436, 6.132, 22.83], [1.789, 5.021, 19.025], [7.183, 8.904, 24.595], [7.702, 0.697, 12.77], [7.186, 3.654, 24.597], [7.186, 9.756, 21.031], [0.183, 3.654, 24.594], [0.185, 5.022, 23.12], [8.936, 7.607, 24.224], [8.936, 6.134, 22.833], [0.152, 10.06, 21.021], [7.315, 0.96, 18.285], [3.808, 6.177, 18.961], [8.727, 7.103, 19.928], [0.607, 8.516, 17.245], [4.57, 6.955, 13.152], [7.924, 0.712, 16.407], [10.192, 8.177, 15.164], [8.628, 9.927, 18.748], [3.722, 2.41, 19.991], [0.467, 1.344, 18.201], [8.569, 6.591, 15.611], [2.386, 4.152, 16.008], [3.648, 8.752, 15.595], [2.948, 5.898, 14.872], [7.83, 2.798, 11.254], [8.866, 2.185, 18.61], [0.974, 3.692, 13.079], [0.445, 2.372, 20.076], [0.733, 7.933, 19.593], [7.067, 5.336, 17.146], [4.979, 1.526, 14.152]]}, "structure_after_r2SCAN": {"cell_angstrom": [10.5, 10.5, 30.0], "elements": "O O O O O O Si O Si Si Si O O O O O Si Si Si O O O O O O Si Si Si O O O Si O O O O Si O O O O Si O O O O Si Si O O Si Si O O Si O O O O O Si Si Si Si O O O Si O O O Si O O Hf O O Hf Hf Hf O O O Hf O O O O Hf O O O Hf O O Hf O O O O Hf O Hf O O Hf O O O O O O Hf Hf Hf O Hf Hf O O O Hf Hf O Hf O O O Hf O Hf O O O O O O O O Hf Hf O O Hf Bi O Bi O O O O O Bi Bi Bi Bi O Bi O O O O O Bi", "tags": "01000110010010111010110110011101111010000110111101110000110000011010101022221112112112212212212122211122122221112211111112221112121121212122221111111111111111111111", "positions_angstrom": [[2.609, 7.785, 8.388], [5.591, 2.476, 12.175], [5.663, 5.964, 8.605], [4.306, 8.141, 6.44], [8.296, 1.01, 6.276], [7.931, 8.598, 11.891], [7.994, 10.181, 11.534], [8.242, 5.737, 7.6], [5.286, 4.387, 8.539], [10.265, 3.886, 13.871], [10.488, 8.053, 6.554], [6.395, 3.799, 7.529], [3.012, 2.603, 11.42], [2.153, 3.563, 5.82], [5.245, 3.707, 10.006], [1.197, 9.816, 9.575], [2.109, 3.919, 11.724], [8.825, 5.439, 6.113], [1.291, 8.247, 9.17], [3.838, 4.085, 7.877], [4.596, 4.704, 16.763], [3.288, 4.994, 11.949], [0.274, 1.742, 6.11], [4.542, 1.172, 10.053], [9.683, 4.524, 18.668], [6.728, 1.001, 6.606], [0.624, 3.317, 6.354], [3.351, 6.069, 13.144], [7.864, 6.899, 9.85], [9.379, 0.044, 10.767], [6.477, 1.127, 8.234], [5.681, 0.287, 9.358], [10.566, 0.323, 14.179], [6.744, 10.371, 10.495], [9.195, 3.091, 12.883], [6.797, 8.0, 7.624], [0.245, 3.428, 9.499], [1.538, 8.068, 6.036], [9.853, 0.628, 8.304], [2.889, 5.972, 6.364], [6.051, 10.086, 6.183], [0.797, 7.487, 11.966], [0.648, 1.918, 10.002], [4.785, 4.361, 5.46], [1.996, 6.944, 12.902], [1.23, 4.334, 10.438], [0.88, 9.464, 14.002], [0.044, 0.449, 9.727], [9.567, 6.902, 5.816], [9.193, 3.737, 9.892], [6.327, 6.225, 13.569], [8.268, 7.107, 11.41], [9.976, 4.324, 5.784], [4.895, 9.647, 8.504], [7.15, 6.618, 8.417], [6.222, 2.207, 5.623], [0.635, 9.013, 12.447], [1.358, 7.365, 10.48], [7.487, 4.775, 5.35], [0.604, 3.731, 7.908], [3.409, 4.463, 6.343], [5.507, 8.925, 7.186], [6.265, 3.812, 5.909], [4.553, 2.518, 10.941], [7.082, 7.36, 14.414], [0.049, 7.833, 8.205], [9.81, 6.79, 11.802], [2.859, 7.511, 6.804], [9.817, 5.392, 14.167], [9.984, 9.557, 6.205], [7.323, 5.967, 12.182], [9.77, 0.587, 6.697], [9.679, 3.433, 22.29], [2.686, 8.684, 22.296], [7.93, 10.098, 22.775], [4.43, 1.038, 24.304], [0.905, 4.594, 20.663], [2.781, 3.373, 19.994], [9.631, 3.107, 20.079], [6.181, 2.185, 23.878], [10.974, 6.416, 17.061], [2.918, 2.377, 17.896], [4.435, 8.729, 24.255], [6.294, 3.844, 16.189], [4.486, 2.803, 15.159], [2.682, 5.962, 22.487], [7.932, 6.288, 24.299], [3.242, 7.766, 16.799], [7.931, 4.848, 22.774], [2.682, 3.434, 22.292], [2.437, 9.663, 14.459], [6.184, 3.431, 22.291], [4.431, 10.097, 22.778], [6.285, 4.457, 18.673], [9.681, 8.682, 22.293], [7.931, 5.661, 18.839], [0.933, 6.288, 24.301], [6.18, 0.71, 22.489], [7.932, 1.039, 24.3], [6.166, 10.208, 18.618], [11.189, 5.858, 19.025], [6.283, 2.103, 17.501], [9.68, 2.185, 23.875], [4.433, 3.48, 24.249], [6.291, 4.838, 14.334], [2.684, 7.433, 23.879], [2.682, 0.712, 22.488], [0.931, 1.04, 24.302], [4.433, 6.286, 24.3], [7.799, 2.011, 20.022], [6.699, 7.235, 19.082], [4.415, 4.64, 20.599], [0.931, 10.099, 22.778], [4.432, 4.848, 22.773], [9.745, 8.83, 20.13], [7.065, 2.383, 14.82], [6.195, 3.188, 20.214], [8.929, 1.373, 14.539], [7.95, 4.58, 20.628], [2.905, 10.266, 18.573], [10.177, 2.906, 15.146], [6.182, 7.434, 23.875], [2.682, 2.185, 23.877], [0.931, 8.73, 24.253], [6.058, 8.855, 20.141], [4.485, 10.07, 20.736], [4.553, 0.097, 16.194], [9.681, 0.709, 22.487], [2.764, 9.066, 20.189], [6.18, 8.682, 22.29], [4.594, 0.964, 18.016], [4.256, 7.714, 20.056], [6.182, 5.96, 22.485], [2.493, 4.907, 18.662], [7.929, 8.731, 24.25], [7.849, 0.576, 12.863], [7.932, 3.482, 24.251], [7.933, 9.595, 20.671], [0.928, 3.481, 24.248], [0.931, 4.849, 22.774], [9.682, 7.434, 23.878], [9.682, 5.961, 22.487], [0.898, 9.903, 20.682], [7.994, 0.756, 18.096], [4.52, 6.023, 18.687], [9.422, 6.938, 19.575], [1.216, 8.367, 16.956], [4.856, 6.758, 13.004], [8.386, 0.486, 16.186], [10.791, 8.266, 14.944], [9.444, 9.803, 18.458], [4.51, 2.157, 19.848], [1.086, 1.136, 18.032], [8.935, 6.73, 15.514], [2.864, 3.965, 15.92], [4.19, 8.755, 15.248], [3.239, 5.59, 14.636], [7.782, 3.651, 11.443], [9.561, 2.023, 18.303], [1.211, 3.805, 13.075], [1.072, 2.156, 19.911], [1.409, 7.738, 19.344], [7.743, 5.268, 16.761], [5.439, 1.326, 14.072]]}, "run_times": ["melt and quench of 2 cells with the learned potential PET-MAD, 64 runs (164 atoms): 2,056 to 6,137 s each on 4 vCPUs (AMD EPYC, Intel Xeon).", "r²SCAN relaxation, 128 runs (164 atoms): 102 to 1,683 s each on 16 vCPUs (AMD EPYC, Intel Xeon).", "HSE06 single point, 4 runs (164 atoms): 392 to 1,036 s each on 16 vCPUs (AMD EPYC, Intel Xeon)."]}